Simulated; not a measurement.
{"formula": "Mg3Se2S", "space_group": "Cc", "property": "band gap under pressure", "method": {"name": "r²SCAN+rVV10, from cells of slightly less and more volume with the shape and atoms relaxed, at 0 K", "program": "dft", "known_error": "In our tests of r²SCAN on nine mostly stiff crystals without moments, the gap's dE/d ln V was on average 1.0 eV from the measured one and its dE/dP 7 meV per GPa, though a soft crystal's error per GPa can be many times that."}, "notes": ["The remaining notes are on the crystal's structure and ground state.", "The gap in r²SCAN+rVV10 is typically 20 to 30% too narrow, by our tests."], "structure": {"cell": {"a": 7.143, "b": 12.379, "c": 7.138, "beta": 109.4}, "sites": [["Mg", "4a", 0, 0.0774, 0], ["Mg", "4a", 0.0032, 0.2436, 0.5133], ["Mg", "4a", 0.0176, 0.4162, 0.0138], ["Se", "4a", 0.3811, 0.0839, 0.1337], ["Se", "4a", 0.3824, 0.2525, 0.6336], ["S", "4a", 0.3818, 0.4186, 0.1342]], "relaxed_in": "r²SCAN+rVV10", "starting_structure": "a calculated one from the Alexandria database"}, "values": {"gap_slope_with_pressure_meV_per_GPa": 90.0, "gap_slope_with_log_volume_eV": -4.87, "least_direct_gap_slope_with_log_volume_eV": -4.87, "hydrostatic_bulk_modulus_GPa": 54.1}, "ground_state": {"method": "r²SCAN+rVV10", "program": "dft", "energy_above_hull_meV_per_atom": 39, "band_gap_eV": 3.48, "magnetic_order": "none"}, "notes_on_the_results": {"notes": ["With 2% less and more volume (steps of 0.02 in ln V), and the shape and atoms relaxed, the pressure changes by +1.13 and −1.04 GPa, which is a bulk modulus of 54.1 GPa. Each 1% of volume changes a by 0.33%, b by 0.34% and c by 0.33%, and the angles too.", "The r²SCAN+rVV10 gap changes by +98 meV when squeezed and by −97 meV when stretched, so dE/d ln V is −4.87 eV and dE/dP is 90.0 meV per GPa.", "The gap stays direct, so the least direct gap has nearly the same slope."]}, "run_times": {"this_property": ["r²SCAN+rVV10 relaxation in a fixed cell, 7 runs (12 atoms, 135 k-points): from 15 s (1 step) to 46 s (4 steps) on 16 vCPUs, summing to 3.0 min.", "r²SCAN+rVV10 single point with band energies, 3 runs (12 atoms, 36 k-points, bands at 24 k-points): 13 to 16 s each on 4 vCPUs (AMD EPYC), summing to 44 s.", "Together these used 52 vCPU-minutes."]}}